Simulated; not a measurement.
{"material": "amorphous Hf₅₀Ti₃₂La₁₈ oxide", "family": "amorphous high-κ oxides", "design": {"base": "Hf", "second": "Ti", "second_percent": 32, "third": "La", "third_percent": 18, "fourth": null, "fourth_percent": 0, "nitrogen": 0}, "nominal_atomic_percent": {"Hf": 17.18, "La": 6.19, "O": 65.64, "Ti": 11.0}, "method": "One cell of this glass, which learned potentials quenched from the melt and DFT then relaxed. One cell's values scatter about the glass's. Springs kept the hot anions from pairing. So fast a quench leaves more disorder than a real glass has, and the composition may really crystallise or unmix. VASP then calculated the cells in r²SCAN+rVV10 at one k-point, without spin. A cell counts as relaxed if no force is over 0.15 eV/Å. A learned potential proposes how the ions follow a strain or a field, and directions in which it slides are pinned. That can leave one cell's modulus a fifth too high. The moduli are Voigt's averages, an upper bound. Neighbours are counted within 1.32 times the cation's usual distance to its three nearest anions, and their means are over the cations. The mean bond length averages each kind of bond's median. The formation energy is from the elements' crystals and molecules, whose runs had their own cutoff and k-meshes, with no correction. The electrons' responses are plain r²SCAN's. The spectrum is of independent electrons on a finer mesh, with the empty bands raised by HSE06's shift. Tauc's line is fitted where α is 30,000 to 200,000 per cm, and no gap is given where it ends well below the cells' lowest transitions. The index is at 633 nm, from ε∞ in a finite field, with that spectrum's dispersion.", "check_against_measurements": {"summary": "Against measurements on dense films and bulk glasses of oxides and oxynitrides, this method's mean error, and its root-mean-square error in a change, were: density 1% low and 5% (45 cases); Young's modulus 18% low and 21% (29 cases); index 1% high and 3% (34 cases); dielectric constant κ 3% low and 37% (76 cases); Tauc gap 13% low and 23% (31 cases, and 1 with no value). Over amorphous materials of all sorts, they were 1% high and 2% for 50 bond lengths, and 1% high and 13% for 53 coordination numbers. No formation energy or thermal conductivity was compared.", "properties": {"density": {"bar": "met", "least_change_taken_as_resolved": "12%"}, "Young's modulus": {"bar": "missed, with an error in a change of 21% (23% among films), against a bar of 11% and 64% for predicting no change", "least_change_taken_as_resolved": "26%"}, "refractive index": {"bar": "missed, with an error in a change of 4.1% among films, against a bar of 3.5% and 19% for predicting no change", "least_change_taken_as_resolved": "7%"}, "dielectric constant κ": {"bar": "missed, with an error in a change of 37% (45% among films), against a bar of 15% and 90% for predicting no change", "least_change_taken_as_resolved": "57%"}, "Tauc gap": {"bar": "missed, with an error in a change of 23%, against a bar of 9% and 39% for predicting no change", "least_change_taken_as_resolved": "26%"}, "mean bond length": {"bar": "missed, with an error in a change of 2.7% among films, against a bar of 2% and 22% for predicting no change", "least_change_taken_as_resolved": "4%"}, "mean coordination number": {"bar": "missed, with an error in a change of 13% (15% among films), against a bar of 10% and 69% for predicting no change", "least_change_taken_as_resolved": "17%"}}}, "atoms_in_the_cell": {"Hf": 17, "La": 6, "O": 65, "Ti": 11}, "density_g_per_cm3": 7.337, "youngs_modulus_gpa": 123.828, "mean_coordination": 6.382, "mean_bond_length_angstrom": 2.138, "formation_energy_ev_per_atom": -3.637, "static_dielectric_constant": 25.16, "refractive_index": 2.184, "tauc_gap_ev": 4.327, "bulk_modulus_gpa": 123.196, "shear_modulus_gpa": 46.465, "electronic_dielectric_constant": 4.589, "hse06_gap_between_levels_at_gamma_ev": 4.487, "failures": [], "structure_from_the_learned_potential": {"cubic_cell_side_angstrom": 10.75, "positions_angstrom": {"Hf": [[3.107, 9.09, 0.928], [3.78, 5.726, 6.313], [10.717, 3.466, 2.502], [8.266, 3.774, 7.707], [10.665, 10.269, 7.957], [3.239, 0.231, 6.927], [5.817, 7.676, 0.088], [1.357, 2.825, 7.135], [10.664, 8.575, 0.411], [2.626, 5.742, 10.196], [8.92, 7.53, 8.546], [5.441, 0.62, 0.966], [9.489, 1.511, 5.676], [9.472, 8.761, 5.285], [7.238, 6.111, 5.8], [6.026, 8.634, 3.481], [6.021, 8.617, 7.413]], "La": [[9.18, 1.437, 0.012], [6.906, 3.002, 3.369], [0.311, 5.971, 5.882], [8.47, 6.295, 2.513], [1.544, 0.674, 3.542], [2.193, 1.677, 10.467]], "O": [[2.124, 4.398, 6.051], [3.725, 5.965, 8.375], [5.814, 5.615, 10.423], [0.582, 8.16, 4.777], [3.849, 3.993, 10.047], [1.34, 6.926, 9.017], [1.23, 4.192, 8.924], [7.915, 1.853, 7.156], [9.257, 3.705, 9.623], [9.041, 6.655, 4.932], [6.927, 7.954, 9.163], [6.995, 0.746, 10.334], [2.444, 7.28, 6.456], [5.578, 2.663, 1.255], [0.429, 1.902, 1.303], [4.56, 1.148, 9.75], [10.434, 7.495, 2.15], [3.428, 0.415, 1.43], [9.97, 10.574, 4.109], [1.817, 9.645, 7.967], [0.541, 0.925, 6.493], [7.859, 7.878, 6.73], [8.057, 8.885, 3.8], [7.753, 4.192, 5.639], [2.245, 9.194, 2.814], [7.662, 1.106, 4.7], [2.554, 1.647, 8.193], [4.263, 7.797, 4.352], [4.295, 4.926, 4.489], [9.643, 5.638, 7.951], [6.083, 9.62, 5.488], [5.807, 5.086, 2.326], [6.791, 10.427, 7.92], [1.448, 9.858, 0.054], [9.503, 9.968, 1.389], [3.486, 5.395, 1.421], [4.743, 4.073, 7.052], [2.638, 1.902, 5.623], [9.642, 9.242, 9.464], [6.313, 10.423, 2.552], [10.136, 3.268, 6.767], [4.781, 2.258, 3.972], [10.403, 2.405, 4.116], [6.491, 3.121, 8.93], [0.135, 5.257, 3.427], [7.104, 7.869, 1.534], [9.668, 6.743, 10.338], [8.853, 4.012, 2.064], [1.749, 7.4, 0.789], [6.506, 6.684, 4.015], [10.31, 8.186, 7.182], [7.013, 5.389, 7.901], [9.106, 10.37, 6.54], [2.404, 6.531, 3.504], [5.438, 6.871, 6.505], [8.221, 1.416, 2.153], [4.613, 7.792, 1.951], [0.811, 4.969, 0.717], [4.158, 9.228, 7.703], [5.021, 9.543, 0.151], [2.171, 3.019, 3.134], [3.65, 7.679, 10.05], [5.111, 1.157, 6.888], [0.07, 1.091, 9.174], [2.717, 10.042, 5.222]], "Ti": [[10.455, 5.037, 9.643], [1.107, 6.309, 2.204], [2.646, 7.955, 8.247], [5.012, 4.358, 0.825], [8.529, 10.539, 2.844], [4.341, 6.211, 3.063], [6.686, 0.488, 6.191], [2.433, 8.381, 4.45], [5.36, 4.623, 8.608], [3.389, 3.185, 4.466], [6.048, 1.275, 8.842]]}}, "structure_relaxed_by_dft": {"cubic_cell_side_angstrom": 10.714, "positions_angstrom": {"Hf": [[3.152, 9.073, 0.954], [3.801, 5.837, 6.143], [0.09, 3.468, 2.532], [8.249, 3.763, 7.649], [10.602, 10.261, 7.991], [3.154, 0.206, 6.94], [5.856, 7.639, 0.109], [1.371, 2.839, 7.135], [10.585, 8.635, 0.464], [2.609, 5.703, 10.131], [8.892, 7.495, 8.514], [5.591, 0.604, 0.98], [9.467, 1.476, 5.649], [9.438, 8.748, 5.291], [7.249, 6.109, 5.796], [5.937, 8.56, 3.645], [6.015, 8.636, 7.425]], "La": [[9.119, 1.635, 0.143], [6.827, 3.039, 3.376], [0.312, 5.934, 5.872], [8.442, 6.181, 2.505], [1.542, 0.626, 3.495], [2.231, 1.62, 10.49]], "O": [[2.188, 4.396, 6.025], [3.681, 5.974, 8.26], [5.833, 5.617, 10.295], [0.564, 8.105, 4.719], [3.866, 4.008, 9.919], [1.315, 6.891, 8.992], [1.246, 4.197, 8.898], [7.832, 1.888, 7.008], [9.2, 3.733, 9.559], [9.019, 6.659, 4.924], [6.928, 7.973, 9.138], [7.034, 0.766, 10.203], [2.384, 7.29, 6.414], [5.458, 2.651, 1.255], [0.481, 1.855, 1.368], [4.57, 1.134, 9.761], [10.334, 7.505, 2.145], [3.5, 0.385, 1.454], [9.896, 10.534, 4.117], [1.794, 9.613, 8.012], [0.555, 0.919, 6.527], [7.842, 7.921, 6.696], [7.975, 8.856, 3.837], [7.783, 4.2, 5.558], [2.287, 9.133, 2.829], [7.647, 1.056, 4.608], [2.52, 1.639, 8.212], [4.199, 7.571, 4.468], [4.324, 4.852, 4.391], [9.633, 5.62, 7.891], [5.951, 9.612, 5.482], [5.859, 5.072, 2.22], [6.757, 10.467, 7.811], [1.449, 9.871, 0.144], [9.438, 10.038, 1.458], [3.527, 5.359, 1.355], [4.836, 4.179, 6.872], [2.612, 1.875, 5.639], [9.604, 9.176, 9.465], [6.188, 10.205, 2.586], [10.118, 3.249, 6.743], [4.837, 2.159, 4.108], [10.411, 2.372, 4.104], [6.446, 3.164, 8.843], [0.082, 5.275, 3.415], [7.232, 7.756, 1.442], [9.648, 6.695, 10.305], [8.918, 3.799, 1.962], [1.725, 7.407, 0.793], [6.482, 6.605, 3.999], [10.288, 8.159, 7.161], [7.072, 5.418, 7.856], [9.091, 10.348, 6.566], [2.386, 6.459, 3.456], [5.472, 6.885, 6.542], [7.701, 1.291, 2.015], [4.653, 7.754, 2.007], [0.847, 4.955, 0.732], [4.131, 9.2, 7.697], [5.067, 9.5, 0.156], [2.239, 3.001, 3.151], [3.639, 7.628, 10.03], [5.011, 1.199, 6.896], [10.696, 1.097, 9.22], [2.682, 9.973, 5.224]], "Ti": [[10.416, 5.056, 9.589], [1.067, 6.342, 2.178], [2.64, 7.918, 8.242], [5.032, 4.335, 0.718], [8.351, 10.497, 2.895], [4.343, 6.112, 2.98], [6.555, 0.569, 6.113], [2.391, 8.311, 4.473], [5.33, 4.688, 8.486], [3.42, 3.13, 4.52], [6.005, 1.318, 8.785]]}}, "run_times": ["melt and quench on the learned potential PET-MAD-S 1.6 (with VASP's single points, to correct its pressure), 6 runs (99 atoms): 7,313 to 14,663 s each on 4 vCPUs (AMD EPYC).", "r²SCAN+rVV10 relaxation in VASP, 6 runs (99 atoms): 715 to 3,527 s each on 16 vCPUs (AMD EPYC, Intel Xeon).", "r²SCAN response to a field in VASP, 4 runs (99 atoms): 2,209 to 3,657 s each on 16 vCPUs (AMD EPYC, Intel Xeon).", "r²SCAN+rVV10 force constants in VASP, 4 runs (99 atoms): 822 to 1,049 s each on 16 vCPUs (AMD EPYC, Intel Xeon).", "r²SCAN+rVV10 elastic constants in VASP, 5 runs (99 atoms): 1,598 to 2,086 s each on 16 vCPUs (AMD EPYC, Intel Xeon).", "HSE06 levels in VASP, 4 runs (99 atoms): 238 to 597 s each on 16 vCPUs (AMD EPYC).", "r²SCAN optical spectrum in VASP, 4 runs (99 atoms): 1,094 to 1,331 s each on 16 vCPUs (AMD EPYC).", "r²SCAN+rVV10 elastic constants in VASP, with no result: 2,387 s on 16 vCPUs (AMD EPYC)."]}